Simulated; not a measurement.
{"formula": "LaNi4As3", "space_group": "P4/mmm", "property": "optical response and colour of a metal", "method": {"name": "r²SCAN", "program": "dft", "known_error": "In our tests on 21 metals, its reflectance near 633 nm missed the measured one by 4 percentage points in the median, but by 19 to 28 in copper, TiN and AuAl₂, and in an earlier test by 38 in VN."}, "notes": ["The spectrum is that of independent particles, without local fields or spin–orbit coupling. The free electrons' damping isn't calculated, but taken as 0.1 eV. The transitions between bands are smeared by 0.1 eV, and their lifetimes, which would smooth peaks and dips, are left out.", "A reflectance is a flat surface's at normal incidence, and the colour is that of its mirror reflection in daylight. They and ε are means over polarisations. The film is free-standing and has that mean ε, and the sunlight is AM1.5G. The sphere is far smaller than the wavelength, and a value for a range is a mean over photon energy.", "r²SCAN misplaces the f levels of La, so the transitions from or to them are unreliable.", "The lowest plasmon is taken as the first energy at which ε₁ rises through zero with an ε₂ under 2, or under 5 if that zero is sharp. The strongest peak of energy loss can lie far higher. Over 8 eV ε₁ often grazes zero, so the plasmon can be many eV wide, and another zero could have counted. Its energy hasn't been tested against measurement."], "structure": {"cell": {"a": 3.991, "c": 8.007}, "sites": [["La", "1a", 0, 0, 0], ["Ni", "4i", 0, 0.5, 0.3388], ["As", "1b", 0, 0, 0.5], ["As", "2h", 0.5, 0.5, 0.1866]], "relaxed_in": "r²SCAN", "starting_structure": "a calculated one from the Alexandria database"}, "values": {"unscreened_plasma_energy_of_free_electrons_eV": 4.13, "least_unscreened_plasma_energy_over_polarisations_eV": 3.27, "polarisation_of_plasmon_and_onset": "across c", "lowest_plasmon_eV": 15.92, "interband_onset_eV": null, "reflectance_percent": {"450 nm": 40, "550 nm": 51, "633 nm": 51, "650 nm": 52}, "permittivity_at_633_nm": {"ε1": -2.5, "ε2": 14}, "interband_ε2": {"0.5 eV": 76, "0.75 eV": 43, "1 eV": 27, "1.25 eV": 20, "1.5 eV": 17, "2 eV": 13, "3 eV": 8.8, "5 eV": 8.3}, "plasmonic_quality_−ε1/ε2_at_633_nm": 0.18, "colour_CIELAB": {"L*": 76, "a*": -3, "b*": 10, "C*": 11}, "sunlight_absorbed_by_an_opaque_piece_percent": 42, "daylight_through_a_10_nm_film_percent": 34, "width_of_hyperbolic_range_eV": 0.0, "absorption_of_a_small_sphere_in_water_um2_per_um3": {"400 to 700 nm": 23, "700 to 1350 nm": 6.9}, "mean_interband_ε2_from_800_to_2500_nm": 32}, "ground_state": {"method": "r²SCAN", "program": "dft", "energy_above_hull_meV_per_atom": 81, "magnetic_order": "none"}, "notes_on_the_results": {"notes": ["The free electrons' plasma energy is 4.13 eV (4.5 across c and 3.3 along c). The plasmon is given for light polarised across c, where the crystal conducts best. That polarisation's ε₁ first rises through zero at 2.87 eV, but with an ε₂ of 9.0 that is too damped to count as a plasmon. The lowest zero that is sharp, or has little loss, is the plasmon at 15.92 eV.", "Up to 8 eV, the mean ε₂ of the transitions between bands has a local peak of 9.4 at 4.3 eV. For light polarised across c, the ε₂ of the transitions between bands is already over 1 at 0.3 eV, the lowest energy that is looked at, so no onset is given. A clear window, in which it stays under 1 just above the plasmon, is looked for only where the plasmon lies under 5 eV.", "At 633 nm, depending on the polarisation, it reflects 50% across c and 54% along c, a contrast of 4 points.", "Between 0.5 and 5 eV, a small sphere of it in water absorbs with its most prominent peak at 3.45 eV, where its cross-section for each volume is 40 μm² per μm³ and ε is 0.03 + 6.2i for the polarisation that absorbs most. By 5 eV that cross-section has risen further, to 51. The sphere's plasmon needs ε₁ near −3.5 and a small ε₂.", "From 5.52 eV to 6.52 eV, ε₁ is negative for one polarisation and positive for another, and that is the widest of several such stretches. But to count as hyperbolic it has to be larger in size than ε₂ in both, and no such range is 0.05 eV wide. Within that stretch it comes nearest at 6.08 eV, where ε is 2.3 + 7.5i across c and −2.5 + 6.3i along c."]}, "run_times": {"this_property": ["r²SCAN single point with independent-particle optics (8 atoms, 486 k-points, 138 bands, k·p interpolation between the k-points): 2.7 min on 4 vCPUs (Intel Xeon)."]}}